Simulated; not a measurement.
{"formula": "AgMg2InSe4", "space_group": "Cm", "property": "point defect", "of": {"defect": "Ni on Mg's site", "site": ["Mg", "2a", 0.2277, 0, 0.5757]}, "method": {"name": "r²SCAN+rVV10 supercell at one k-point, searched from several starting structures in PBEsol, corrected for its size, and set against HSE06's band edges", "program": "VASP 6.6.1, with our DFT code for the band edges and the permittivity, and pydefect 0.10.1 for the correction", "known_error": "Twenty-nine levels of Ti to Cu, nearly all in tetrahedral semiconductors, were 0.2 eV from measured ones on average, but both in gaps of over 3.5 eV were 0.8 too high; formation energies were 0.5 eV off for Schottky and Frenkel pairs, nearly all in halides, and a like calculation of neutral oxygen vacancies was 0.8 eV off."}, "notes": ["Charges from +2 to −2 were calculated, in a supercell of 48 atoms whose images lie 10.1 Å apart. There, at one mean-value k-point, away from Γ, VASP relaxed 26 defect structures with PBEsol, and then, with r²SCAN+rVV10, the best at each charge that the defect held. A relaxation stops, often at its first step in the second functional, once it is predicted to gain under 4 meV more in the first or 8 meV in the second, and that gain is counted. One that runs out of steps may have up to 50 meV left. The size correction (after Kumagai and Oba) uses a static permittivity of 8.3 to 9.8 by axis. Of two sites it is on the one that is lowest at a charge of 0, by 0.05 eV in PBEsol. Its other charges were started only there, and on another site its levels may differ.", "An electron that might trap itself beside it wasn't sought. Only the nearest neighbours are listed, so longer bonds may be left out.", "The remaining notes are on the crystal's structure and ground state.", "r²SCAN+rVV10 puts Cu's and Ag's filled d levels too high, so such a compound's gap is typically 0.6 to 1.1 eV too narrow, and can close."], "caution": "Some of these results are doubtful; see the notes after them.", "values": {"host_band_gap_eV": 1.16, "stable_charges": [0], "further_charges_may_be_stable": true, "transition_levels": [], "formation_energy_with_fermi_level_at_valence_band_top_eV": {"0": 0.61, "-1": 1.9}, "formation_energy_with_fermi_level_in_mid_gap_eV": 0.61, "growth_for_these_energies": {"favours_the_defect": "most", "chemical_potentials_from_elements_at_0_K_eV": {"Ni": -0.23, "Mg": -2.46}, "in_equilibrium_with": ["the phases into which the crystal would decompose, in its place", "solid MgSe from the Materials Project", "solid NiSe from the Materials Project"]}, "unpaired_electrons": {"0": 2}}, "structure": {"cell": {"a": 15.444, "b": 4.238, "c": 7.34, "beta": 117.11}, "sites": [["Ag", "2a", 0, 0, 0], ["Mg", "2a", 0.2277, 0, 0.5757], ["Mg", "2a", 0.7388, 0, 0.0929], ["In", "2a", 0.4761, 0, 0.52], ["Se", "2a", 0.1876, 0, 0.2022], ["Se", "2a", 0.413, 0, 0.7843], ["Se", "2a", 0.6687, 0, 0.6945], ["Se", "2a", 0.9296, 0, 0.2799]], "relaxed_in": "r²SCAN+rVV10", "starting_structure": "a calculated one, made by putting other elements into a structure from the Materials Project or the Crystallography Open Database and relaxing it with the learned potential PET-OMat"}, "ground_state": {"method": "r²SCAN+rVV10", "program": "our DFT code", "energy_above_hull_meV_per_atom": 36, "magnetic_order": "none"}, "notes_on_the_results": {"notes": ["Aligned by the mean electrostatic potential, HSE06's valence-band top lies 0.41 eV below r²SCAN+rVV10's, and its conduction-band bottom 0.19 eV above r²SCAN+rVV10's, whose gap is 0.57 eV with the supercell's settings. Unless it is said below, a deep level stays put while those edges move, so its depth changes by that edge's shift.", "The defect is neutral at every Fermi level, with no level in the gap. No negative state was found to be stable in the gap (though the crossing (0/−1) lies only 0.14 eV inside the conduction band).", "At a charge of 0, with two unpaired electrons and 78% of the atoms' spin on one Ni, it has 4 Se at 2.33 to 2.46 Å, where Mg had 4 Se at 2.52 to 2.61 Å.", "These energies put the crystal 36 meV per atom above its competing phases of other formulas, so it is taken as level with them, which narrows the chemical potentials' range or fixes them.", "Where Ni has a partly filled d or f shell, its levels are less sure, since r²SCAN misplaces such a shell. At a charge of +2 a state with four unpaired electrons lay lowest in PBEsol, but had some of its charge in a band. So the one that was kept, with no unpaired electrons, may be an excited state, and that charge more stable than it seems.", "These numbers aren't settled, and are only for information. With the Fermi level at the valence-band top, the formation energy came out at 2.05 eV at a charge of +2.", "With the Fermi level at the valence-band top, the formation energy is 4.25 eV at a charge of −2. By these runs that charge is never stable, and in a larger cell the defect may not keep it."]}, "run_times": {"this_property": ["Our DFT code, r²SCAN single point, 2 runs (8 atoms): 10 s (48 k-points) and 22 s (200 k-points) on 4 vCPUs (AMD EPYC).", "Our DFT code, r²SCAN single point with band energies (8 atoms, 120 k-points, bands at 146 k-points): 12 s on 16 vCPUs (AMD EPYC).", "Our DFT code, r²SCAN single point with band energies (8 atoms, 120 k-points, bands at 21 k-points): 20 s on 4 vCPUs (AMD EPYC).", "Our DFT code, HSE06 single point with band energies (8 atoms, 80 k-points, bands at 1 k-point): 86 s on 16 vCPUs (AMD EPYC).", "Our DFT code, r²SCAN single point with band energies (8 atoms, 108 k-points, bands at 4 k-points): 17 s on 4 vCPUs (AMD EPYC).", "Our DFT code, r²SCAN DFPT Γ-point phonons, permittivity and Born charges with their ground state (8 atoms, 200 k-points, further k-points of its own for the field's response): 2.0 min on 16 vCPUs (AMD EPYC).", "pydefect, finite-size charge corrections, 24 runs: 1 to 4 s each on 4 vCPUs (AMD EPYC), summing to 65 s.", "Its runs, timed or not, include those on the perfect crystal, and any on an element, but not those behind its hull of competing phases."]}}